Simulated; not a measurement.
{"formula": "SmMnSi", "space_group": "P4/nmm", "property": "magnetic moments under pressure", "method": {"name": "r²SCAN, from cells of slightly less and more volume with the shape and atoms relaxed, at 0 K", "program": "our DFT code", "known_error": "In our tests of r²SCAN on three strongly magnetic metals, the net moment's fall with pressure was within 12% of the measured one in two of them, but three times too small in YFe₂, and in 29 crystals whose d ln m/d ln V was 1 or more, another meta-GGA found no magnetic order in half, and typically differed by a factor of two in the rest; none of those tests used our PAW files with 4f in the core."}, "notes": ["r²SCAN can give V, Cr or Mn moments that are too large, or that the real metal lacks, and may then make it far too soft. In one test, on ten metals in which a third or more of the atoms were of those elements and had at least 1 μB, three bulk moduli were 24 to 43% below the measured ones, and the rest within 18%.", "The remaining notes are on the crystal's structure and ground state.", "Sm is calculated as trivalent, with its 4f electrons held in the core, so their moment and levels are left out. Its PAW file is pslibrary's, regenerated with an added f projector that was set by agreement with VASP.", "r²SCAN can give a metal moments that are too large, or that the real one lacks, and can choose the wrong order.", "r²SCAN's large moments on Mn made several metals' volumes over 5% too large in our tests."], "structure": {"origin_choice": 2, "cell": {"a": 4.083, "c": 7.294}, "sites": [["Sm", "2c", 0.25, 0.25, 0.347], ["Mn", "2a", 0.75, 0.25, 0], ["Si", "2c", 0.25, 0.25, 0.7863]], "relaxed_in": "r²SCAN", "starting_structure": "a calculated one from the Materials Project"}, "values": {"log_moment_slope_with_log_volume": 0.55, "hydrostatic_bulk_modulus_GPa": 80.6}, "ground_state": {"method": "r²SCAN", "program": "our DFT code", "energy_above_hull_meV_per_atom": 0, "magnetic_order_without_4f_moments": "antiferromagnetic"}, "notes_on_the_results": {"notes": ["With 2% less and more volume (steps of 0.02 in ln V), and the shape and atoms relaxed, in the same magnetic order, the pressure changes by +1.67 and −1.55 GPa, which is a bulk modulus of 80.6 GPa. Each 1% of volume changes a by 0.34% and c by 0.31%.", "The integral of the spin density's size, which is 1.53 μB per atom, changes by −1.14% when squeezed and by +1.08% when stretched, so d ln m/d ln V is 0.55."]}, "run_times": {"this_property": ["Our DFT code, r²SCAN relaxation in a fixed cell, 5 runs (6 atoms, 720 k-points, spin-polarised): from 16 s (1 step) to 25 s (4 steps) on 16 vCPUs (AMD EPYC), summing to 1.7 min."]}}